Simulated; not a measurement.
{"formula": "Zr3Mn4Ge4", "space_group": "Immm", "property": "electric field gradients and quadrupole couplings", "method": {"name": "r²SCAN", "program": "dft", "known_error": "In our tests on 74 crystals, none a known magnet or with a U, 83 quadrupole couplings lay typically 10% from the measured ones, but small ones can be far off, and in four salts with nearly degenerate d orbitals Fe's Mössbauer splittings were mostly 1.6 to 3 times too large."}, "notes": ["The gradients are for atoms at rest. Vzz is the tensor's principal value of largest size. A coupling is the size of eQVzz/h, for the isotope's tabulated quadrupole moment Q (Stone, IAEA, INDC(NDS)-0833, 2021). A site's number counts its element's sites in the structure's order.", "The gradients are those of the magnetic state, whose order, uneven filling of the orbitals or slight distortion can give a site a gradient or an asymmetry that the structure's symmetry forbids. Where it makes a site's atoms differ, the largest is given. An NQR line leaves out the hyperfine field of that order, which would split it.", "The remaining notes are on the crystal's structure and ground state.", "r²SCAN can give a metal moments that are too large, or that the real one lacks, and can choose the wrong order.", "r²SCAN's large moments on Mn made several metals' volumes over 5% too large in our tests."], "values": {"sites": {"Zr1": {"Vzz_1e21_V_per_m2": 4.02, "asymmetry": 0.53, "isotope": "91Zr", "quadrupole_coupling_size_MHz": 17.1, "highest_NQR_line_MHz": 4.89}, "Zr2": {"Vzz_1e21_V_per_m2": -4.45, "asymmetry": 0.27, "isotope": "91Zr", "quadrupole_coupling_size_MHz": 18.9, "highest_NQR_line_MHz": 5.6}, "Mn": {"Vzz_1e21_V_per_m2": -2.57, "asymmetry": 0.51, "Vzz_axis": "at 44° to its shortest bond (to Ge)", "isotope": "55Mn", "quadrupole_coupling_size_MHz": 20.5, "highest_NQR_line_MHz": 5.89}, "Ge1": {"Vzz_1e21_V_per_m2": 9.33, "asymmetry": 0.66, "isotope": "73Ge", "quadrupole_coupling_size_MHz": 44.2, "highest_NQR_line_MHz": 7.11}, "Ge2": {"Vzz_1e21_V_per_m2": -5.66, "asymmetry": 0.23, "isotope": "73Ge", "quadrupole_coupling_size_MHz": 26.8, "highest_NQR_line_MHz": 4.45}}}, "structure": {"cell": {"a": 3.92, "b": 6.999, "c": 13.369}, "sites": [["Zr", "2a", 0, 0, 0], ["Zr", "4j", 0.5, 0, 0.3779], ["Mn", "8l", 0, 0.3043, 0.3252], ["Ge", "4h", 0, 0.1953, 0.5], ["Ge", "4i", 0, 0, 0.2196]], "relaxed_in": "r²SCAN", "starting_structure": "a calculated one from the Alexandria database"}, "ground_state": {"method": "r²SCAN", "program": "dft", "energy_above_hull_meV_per_atom": 42, "magnetic_order": "antiferromagnetic"}, "notes_on_the_results": {"notes": ["By Löwdin's projections, Mn's d orbitals hold 5.70 electrons, and dxy + dx²−y² − (dxz + dyz)/2 − dz² is −0.08, with z along the axis of Vzz. These counts move charge from anions to cations, so they compare only between sites with like neighbours, and to about 0.03 electron. A positive imbalance makes Vzz more positive, but uneven p orbitals, which aren't counted, often outweigh it.", "At Zr1, Zr2, Ge1 and Ge2, a coarser mesh of k-points may change the gradient by up to a quarter, or by 0.04 × 10²¹ V/m² where it is small."]}, "run_times": {"this_property": ["r²SCAN single point with electric field gradients, 2 runs (22 atoms, spin-polarised): 57 s (240 k-points) and 76 s (546 k-points) on 16 vCPUs (AMD EPYC).", "r²SCAN single point (22 atoms, 240 k-points, spin-polarised): 66 s on 16 vCPUs (AMD EPYC).", "Together these used 53 vCPU-minutes."]}}